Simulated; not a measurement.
{"formula": "InI", "space_group": "Cmcm", "property": "relaxed structure and ground state", "method": {"name": "r²SCAN+D3", "program": "dft", "in_general": "The crystal is relaxed with density functional theory in a plane-wave PAW code, using r²SCAN+D3, with spin. That is r²SCAN, a meta-GGA functional, with the D3(BJ) correction for dispersion forces. DFT starts from a learned potential's guess (PET-MAD or PET-OMat) where that lies near the starting structure, and from the starting structure too where the guess goes far. A few collinear magnetic orders are tried wherever a moment survives, and the relaxation keeps the starting symmetry unless such an order lowers it. All this is at 0 K, for perfectly ordered crystals, without zero-point energy, spin–orbit coupling or a Hubbard U. D3 adds an attraction between pairs of atoms, whose strength goes by their elements and their numbers of neighbours. It is used with Becke–Johnson damping and without its three-body term. D4 has one, but its pair terms differ too, since they depend on charges and have other fitted numbers. In the binding between layers, chains or molecules, that difference outweighed the triples in about half of 38 crystals that we compared. For some elements the pairs' strength can change abruptly with the number of neighbours, which put steps of up to 75 meV per atom in the energies of their measured crystals as we scaled the cells. Such steps turned up with Cr, Mn, Fe, Co, Ni, Ge, Mo, Tc, Ru, Pd, In, Sn, W, Re, Tl and Pb, though seldom with some of them.", "caveats": ["Spin–orbit coupling, which is left out, may narrow this gap. In our tests on 207 iodides, pooled over methods from PBE and r²SCAN to hybrids and G₀W₀, it took 0.2 eV off the gap in the median, and up to 0.5."]}, "notes": ["The dispersion term of r²SCAN+D3 can change abruptly with an atom's number of neighbours. As we scaled measured crystals' cells, this put steps of up to 5 meV per atom in the energies of some with In. We didn't check this crystal or its elements' references for such a step. One could make its cell and energy wrong."], "structure": {"cell": {"a": 4.845, "b": 12.699, "c": 4.732}, "sites": [["In", "4c", 0, 0.1004, 0.25], ["I", "4c", 0, 0.3531, 0.25]], "relaxed_in": "r²SCAN+D3", "starting_structure": "a measured one from the Crystallography Open Database", "before_relaxation": {"space_group": "Cmcm", "cell": {"a": 4.763, "b": 12.781, "c": 4.909}, "sites": [["In", "4c", 0, 0.1014, 0.25], ["I", "4c", 0, 0.3557, 0.25]]}}, "values": {"volume_Å3_per_atom": 36.39, "density_g_per_cm3": 5.52, "formation_energy_eV_per_atom": -0.528, "band_gap_eV": 1.32, "least_direct_gap_eV": 1.48, "magnetic_order": "none"}, "measured": ["Measured at an unlisted temperature: a = 4.763 Å, b = 12.781 Å and c = 4.909 Å (Meyer and Staffel, Zeitschrift für anorganische und allgemeine Chemie 574, 114, 1989; COD 1541230). The relaxed volume is 2.6% smaller. In the measured cell, the relaxed fractional coordinates put every atom within 0.04 Å of its measured place."], "notes_on_the_results": {"notes": ["Relaxed InI: space group Cmcm, 4 atoms in the primitive cell, 36.39 Å³ per atom, 5.52 g/cm³", "Neighbours: In has 5 I (1 at 3.21 and 4 at 3.44 Å) and 2 In at 3.48 Å [2 more I at 3.97 Å]. I has 5 In (1 at 3.21 and 4 at 3.44 Å).", "Formation energy: −0.528 eV per atom, from fcc In (space group Fm-3m, not its usual form) and solid I₂ (space group Cmce).", "Magnetism: no moments survive from a start with parallel spins.", "Band gap (r²SCAN+D3): 1.32 eV, indirect, from a point near k = (0.42, 1, 0) to a point near k = (0, 1, 0.32). The least direct gap is 1.48 eV, at a point near k = (0, 1, 0.31). Spin–orbit coupling, which is left out, may narrow this gap. In our tests on 207 iodides, pooled over methods from PBE and r²SCAN to hybrids and G₀W₀, it took 0.2 eV off the gap in the median, and up to 0.5. Here k is in the reciprocal axes of the conventional cell."]}, "run_times": {"this_calculation": ["r²SCAN+D3 single point (4 atoms, 75 k-points, spin-polarised): 33 s on 4 vCPUs (Intel Xeon).", "r²SCAN+D3 relaxation, 2 runs (4 atoms): 24 s (75 k-points, 9 steps) and 27 s (256 k-points, 4 steps) on 4 vCPUs (Intel Xeon).", "r²SCAN+D3 single point with band energies, 3 runs (4 atoms, 75 k-points): from 4 s (bands at 8 k-points) to 10 s (bands at 98 k-points) on 4 vCPUs (Intel Xeon), summing to 19 s.", "s-dftd3, D3 dispersion energies at several volumes (4 atoms): 1 s on 4 vCPUs (AMD EPYC).", "Together these used 6.9 vCPU-minutes."]}}